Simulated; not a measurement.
{"formula": "AgCd5Cl12", "space_group": "C2/m", "property": "magnetic ground state among collinear orders", "method": {"name": "r²SCAN+rVV10", "program": "dft", "known_error": "On insulators without a U in our tests, it told rightly whether a magnet has a net moment or is an antiferromagnet in 124 of 135, missed measured ordered moments by 0.4 μB on average, and gave an order to 9 of 22 that really have none. Its competing phases and elements may have used any of our builds. Put on one zero, their energies agreed within 0.13 meV per atom in nine of ten, but about one magnetic run in fifty ended in another state."}, "notes": ["The moments are spins alone, and a site's is that within a sphere whose radius is about 0.4 of its atom's shortest bond.", "A label such as Cl3 counts that element's sites, in the structure's order.", "Without a U, the gap in r²SCAN+rVV10 of a compound with moments on an open d shell can be several times too narrow."], "caution": "Some of these results are doubtful; see the notes after them.", "structure": {"cell": {"a": 6.711, "b": 11.319, "c": 11.911, "beta": 102.63}, "sites": [["Ag", "2a", 0, 0, 0], ["Cd", "2d", 0, 0.5, 0.5], ["Cd", "4g", 0, 0.3386, 0], ["Cd", "4h", 0, 0.1666, 0.5], ["Cl", "4i", 0.1211, 0, 0.3766], ["Cl", "4i", 0.3067, 0, 0.8678], ["Cl", "8j", 0.199, 0.1606, 0.1187], ["Cl", "8j", 0.1189, 0.3325, 0.3757]], "relaxed_in": "r²SCAN+rVV10", "starting_structure": "a calculated one from the Alexandria database"}, "values": {"magnetic_order": "antiferromagnetic", "kind_of_order_is_decided_in_this_method": false, "net_moment_μB_per_formula_unit": 0.0, "site_moments_μB": {"Ag": [0.39, -0.39], "Cl3": [0.13, -0.13]}, "list_of_orders": [{"order": "the ground state's order (spins opposed in half of the Ag–Ag pairs at 6.58 Å and all at 11.91 Å)", "energy_meV_per_magnetic_atom": -0.3}, {"order": "spins opposed in half of the Ag–Ag pairs at 6.58 Å and none at 11.91 Å", "energy_meV_per_magnetic_atom": -0.3}, {"order": "spins opposed in none of the Ag–Ag pairs at 6.58 Å and all at 11.91 Å", "energy_meV_per_magnetic_atom": 0.0}, {"order": "parallel spins", "energy_meV_per_magnetic_atom": 0}, {"order": "spins opposed in all of the Ag–Ag pairs at 6.58 Å and all at 11.91 Å", "energy_meV_per_magnetic_atom": 0.4}]}, "ground_state": {"method": "r²SCAN+rVV10", "program": "dft", "energy_above_hull_meV_per_atom": 12}, "notes_on_the_results": {"notes": ["By their coarse meshes of k-points, the list's energies can be several meV off.", "The lowest orders that were compared lie within 1 meV per magnetic atom of each other, so in this method the crystal would order only below about 10 K, if at all, unless other pairs of spins couple more strongly.", "The magnetic order is undecided, since the lowest states are too close to rank with confidence. One of them has a net moment of 1.0 μB per formula unit, and the values are for another. Spins are opposed in half of the Ag–Ag pairs at 6.58 Å and in all at 6.71 Å. The spins form alternating (1 1 −1) layers, 5.5 Å apart. With its spins parallel, the net moment is 1.00 μB per formula unit, which counts the spin outside the spheres too.", "This is the lowest state found from 11 collinear starts. The list's distances and energies, per Ag, are from rougher runs with fewer k-points, on the structure relaxed from parallel spins. With the full k-points, and relaxed only where that promised a gain, this state lies 0.3 meV per Ag below parallel spins. Relaxing this order promised next to no gain, so its structure is the one to which the parallel start relaxed. The list leaves out further states, from +0.4 up."]}}